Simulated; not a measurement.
{"formula": "Nd4S3Br6", "space_group": "C2/c", "property": "Bader charges", "method": {"name": "r²SCAN+rVV10, with Bader's analysis of the density", "program": "our DFT code", "known_error": "In our tests on ten compounds of lanthanides with 4f in the core, our DFT code's charge on the lanthanide was 0.03 to 0.08 e higher than VASP's, and no other element's differed by more."}, "notes": ["A Bader charge is not an oxidation state: in a salt it's usually smaller, and in an alloy it also counts how the atoms share the space.", "Our own script averages the atoms' charges, and gives any maximum of the density on a bond between two like atoms of a non-metal or metalloid to those atoms.", "The remaining notes are on the crystal's structure and ground state.", "Nd is calculated as trivalent, with its 4f electrons held in the core, so their moment and levels are left out. Its PAW file is pslibrary's, regenerated with an added f projector that was set by agreement with VASP.", "The gap in r²SCAN+rVV10 is usually too narrow, but the 4f levels that are left out, above all Pr's and Tb's, can really lie inside a wide gap, and make the real one narrower still."], "values": {"mean_charges_e": {"Nd": 2.02, "S": -1.25, "Br": -0.72}, "mean_basin_volumes_Å3": {"Nd": 19.1, "S": 27.7, "Br": 33.4}}, "structure": {"cell": {"a": 29.376, "b": 6.849, "c": 7.172, "beta": 94.68}, "sites": [["Nd", "8f", 0.057, 0.1917, 0.4836], ["Nd", "8f", 0.1714, 0.1939, 0.0946], ["S", "4e", 0, 0.9452, 0.25], ["S", "8f", 0.1166, 0.0545, 0.7901], ["Br", "8f", 0.0517, 0.3908, 0.1081], ["Br", "8f", 0.156, 0.4045, 0.4469], ["Br", "8f", 0.2355, 0.0855, 0.8118]], "relaxed_in": "r²SCAN+rVV10", "starting_structure": "a measured one from the Crystallography Open Database"}, "ground_state": {"method": "r²SCAN+rVV10", "program": "our DFT code", "energy_above_hull_meV_per_atom": 1, "magnetic_order_without_4f_moments": "none"}, "run_times": {"this_property": ["Our DFT code, r²SCAN+rVV10 single point with Bader charges (26 atoms, 60 k-points): 33 s on 16 vCPUs (AMD EPYC)."]}}